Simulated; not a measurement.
{"series": "X• + HCl → X–Cl + H (X is the site's own atom), at the dangling bond that H113 leaves in a stack of SiO₂ on Si(001) (model 3), and in stacks of the same bonding, by the channel's share of Ge", "what_changes": "the channel's share of Ge", "about": "These values are gathered from the members' own records, and the series may have further members that aren't given here. A pair of members is compared in the methods that have both. The methods disagree on it if two put it in opposite orders, each by more than any stated margin, and it's otherwise too close to tell if one is within that margin. Signs are counted likewise. A percentage is null where the mean size is within the margin. Agreement between methods doesn't show that they're right.", "quantities": [{"quantity": "the barrier from the start, in eV", "methods_and_checks": [{"for": ["0%: a dangling bond on Si, backed by three O, with Si"], "about": "Plane-wave PAW DFT, with waves that fade out about a cutoff of 510 eV and end at 561, the one k-point (¼, ¼, ¼) and 0.01 eV of Gaussian smearing. A learned potential proposed each route, and r²SCAN and HSE06 each relaxed its ends and its elastic band, unless a member's note says otherwise. The other hybrids are single points on HSE06's path, and the other functionals on r²SCAN's. Each member has its own lowest route, so the partner atoms can differ, as well as what the series changes. A route has a start and an end. Each is this route's own local minimum, with the reactants or the products side by side, and their lowest form can lie well under it. A site alone was relaxed once from the clean stack's structure, with no search for lower forms. Against 10 measured activation energies of H₂'s reaction with dangling bonds and of the H's loss, with zero-point terms, HSE06 was 0.35 eV off on average (16% of their size). That missed our marks, but beat predicting no change between like cases. The others' mean misses were: HISS 0.36 eV (17%), r²SCAN 0.39 eV (18%). At the Si and Ge of a channel, its barriers counted from H₂ in the gas were on average 0.33 eV too low (21%), and its energies to free an H atom 0.48 eV too high (18%). Some of the measured barriers count from H₂ dissolved in the oxide, which could move that first error by 0.1 eV (6%) either way. Those are all in Si, SiGe, SiC or SiO₂, and no other material's, passivant's or step's energy was checked. On SiO₂ on Si(001) (model 3): The disorder of so small a cell leaves a built-in field of about 0.5 V/nm in the film, in HSE06, which shifts its levels with depth."}, {"for": ["25%: a dangling bond on Si, backed by three O, with Si₀.₇₅Ge₀.₂₅"], "about": "Plane-wave PAW DFT, with waves that fade out about a cutoff of 510 eV and end at 561, the one k-point (¼, ¼, ¼) and 0.01 eV of Gaussian smearing. A learned potential proposed each route, and r²SCAN and HSE06 each relaxed its ends and its elastic band, unless a member's note says otherwise. The other hybrids are single points on HSE06's path, and the other functionals on r²SCAN's. Each member has its own lowest route, so the partner atoms can differ, as well as what the series changes. A route has a start and an end. Each is this route's own local minimum, with the reactants or the products side by side, and their lowest form can lie well under it. A site alone was relaxed once from the clean stack's structure, with no search for lower forms. Against 10 measured activation energies of H₂'s reaction with dangling bonds and of the H's loss, with zero-point terms, HSE06 was 0.35 eV off on average (16% of their size). That missed our marks, but beat predicting no change between like cases. The others' mean misses were: HISS 0.36 eV (17%), r²SCAN 0.39 eV (18%). At the Si and Ge of a channel, its barriers counted from H₂ in the gas were on average 0.33 eV too low (21%), and its energies to free an H atom 0.48 eV too high (18%). Some of the measured barriers count from H₂ dissolved in the oxide, which could move that first error by 0.1 eV (6%) either way. Those are all in Si, SiGe, SiC or SiO₂, and no other material's, passivant's or step's energy was checked. On SiO₂ on strained Si₀.₇₅Ge₀.₂₅(001): The disorder of so small a cell leaves a built-in field of about 0.5 V/nm in the film, in HSE06, which shifts its levels with depth. The alloy's order has two planes of pure Si and two of half Ge in turn, which a trend with depth will follow. The three planes beside interface 2 have no Ge."}, {"for": ["50%: a dangling bond on Si, backed by three O, with Si₀.₅Ge₀.₅"], "about": "Plane-wave PAW DFT, with waves that fade out about a cutoff of 510 eV and end at 561, the one k-point (¼, ¼, ¼) and 0.01 eV of Gaussian smearing. A learned potential proposed each route, and r²SCAN and HSE06 each relaxed its ends and its elastic band, unless a member's note says otherwise. The other hybrids are single points on HSE06's path, and the other functionals on r²SCAN's. Each member has its own lowest route, so the partner atoms can differ, as well as what the series changes. A route has a start and an end. Each is this route's own local minimum, with the reactants or the products side by side, and their lowest form can lie well under it. A site alone was relaxed once from the clean stack's structure, with no search for lower forms. Against 10 measured activation energies of H₂'s reaction with dangling bonds and of the H's loss, with zero-point terms, HSE06 was 0.35 eV off on average (16% of their size). That missed our marks, but beat predicting no change between like cases. The others' mean misses were: HISS 0.36 eV (17%), r²SCAN 0.39 eV (18%). At the Si and Ge of a channel, its barriers counted from H₂ in the gas were on average 0.33 eV too low (21%), and its energies to free an H atom 0.48 eV too high (18%). Some of the measured barriers count from H₂ dissolved in the oxide, which could move that first error by 0.1 eV (6%) either way. Those are all in Si, SiGe, SiC or SiO₂, and no other material's, passivant's or step's energy was checked. On SiO₂ on strained Si₀.₅Ge₀.₅(001): The disorder of so small a cell leaves a built-in field of about 0.5 V/nm in the film, in HSE06, which shifts its levels with depth."}], "members": [{"member": "0%: a dangling bond on Si, backed by three O, with Si", "note": "In HSE06 and r²SCAN the H that is given off ends bonded to Si1, and not as a free atom.", "HSE06": 0.42, "HISS": 0.44, "LC-ωPBE": 0.41, "r²SCAN": 0.4, "r²SCAN+rVV10": 0.39, "RPBE": 0.44}, {"member": "25%: a dangling bond on Si, backed by three O, with Si₀.₇₅Ge₀.₂₅", "note": "In HSE06 and r²SCAN the H that is given off ends bonded to Si1, and not as a free atom. In HSE06 and r²SCAN the program warned that an end may lie above its minimum, which would make the barrier from it too low. In r²SCAN the path passes a well of at least 0.31 eV, so it is more than one step, and only one of its tops was climbed. In r²SCAN the path dips at least 0.31 eV under its start on that side of the top, so the barrier from that dip is higher.", "HSE06": 0.41, "HISS": 0.44, "LC-ωPBE": 0.41, "r²SCAN": 0.4, "r²SCAN+rVV10": 0.39, "RPBE": 0.43}, {"member": "50%: a dangling bond on Si, backed by three O, with Si₀.₅Ge₀.₅", "note": "In HSE06 and r²SCAN the program warned that an end may lie above its minimum, which would make the barrier from it too low.", "HSE06": 0.4, "HISS": 0.52, "LC-ωPBE": 0.66, "r²SCAN": 0.36, "r²SCAN+rVV10": 0.37, "RPBE": 0.28}], "agreement": {"margin": 0.05, "all methods": {"on_each_member's_sign": {"agree": 3, "disagree": 0}, "on_each_pair's_order": {"agree": 0, "disagree": 2, "too_close_to_tell": 1}}, "HISS against HSE06": {"on_each_member's_sign": {"agree": 3, "disagree": 0}, "on_each_pair's_order": {"agree": 0, "disagree": 0, "too_close_to_tell": 3}, "mean_difference": 0.0567, "mean_absolute_difference_as_percent_of_the_mean_size": 13.8, "mean_absolute_difference_in_changes_between_members_as_percent_of_their_mean_size": null}, "LC-ωPBE against HSE06": {"on_each_member's_sign": {"agree": 3, "disagree": 0}, "on_each_pair's_order": {"agree": 0, "disagree": 0, "too_close_to_tell": 3}, "mean_difference": 0.0833, "mean_absolute_difference_as_percent_of_the_mean_size": 22.0, "mean_absolute_difference_in_changes_between_members_as_percent_of_their_mean_size": null}, "r²SCAN against HSE06": {"on_each_member's_sign": {"agree": 3, "disagree": 0}, "on_each_pair's_order": {"agree": 0, "disagree": 0, "too_close_to_tell": 3}, "mean_difference": -0.0233, "mean_absolute_difference_as_percent_of_the_mean_size": 5.7, "mean_absolute_difference_in_changes_between_members_as_percent_of_their_mean_size": null}, "r²SCAN+rVV10 against HSE06": {"on_each_member's_sign": {"agree": 3, "disagree": 0}, "on_each_pair's_order": {"agree": 0, "disagree": 0, "too_close_to_tell": 3}, "mean_difference": -0.0267, "mean_absolute_difference_as_percent_of_the_mean_size": 6.5, "mean_absolute_difference_in_changes_between_members_as_percent_of_their_mean_size": null}, "RPBE against HSE06": {"on_each_member's_sign": {"agree": 3, "disagree": 0}, "on_each_pair's_order": {"agree": 0, "disagree": 0, "too_close_to_tell": 3}, "mean_difference": -0.0267, "mean_absolute_difference_as_percent_of_the_mean_size": 13.0, "mean_absolute_difference_in_changes_between_members_as_percent_of_their_mean_size": null}}}, {"quantity": "the top's height over the separated reactants, with the site neutral, any molecule in the gas and any carrier at the band edge of the material that each member names, in eV", "methods_and_checks": [{"for": ["0%: a dangling bond on Si, backed by three O, with Si"], "about": "Plane-wave PAW DFT, with waves that fade out about a cutoff of 510 eV and end at 561, the one k-point (¼, ¼, ¼) and 0.01 eV of Gaussian smearing. A learned potential proposed each route, and r²SCAN and HSE06 each relaxed its ends and its elastic band, unless a member's note says otherwise. The other hybrids are single points on HSE06's path, and the other functionals on r²SCAN's. Each member has its own lowest route, so the partner atoms can differ, as well as what the series changes. A route has a start and an end. Each is this route's own local minimum, with the reactants or the products side by side, and their lowest form can lie well under it. A site alone was relaxed once from the clean stack's structure, with no search for lower forms. Against 10 measured activation energies of H₂'s reaction with dangling bonds and of the H's loss, with zero-point terms, HSE06 was 0.35 eV off on average (16% of their size). That missed our marks, but beat predicting no change between like cases. The others' mean misses were: HISS 0.36 eV (17%), r²SCAN 0.39 eV (18%). At the Si and Ge of a channel, its barriers counted from H₂ in the gas were on average 0.33 eV too low (21%), and its energies to free an H atom 0.48 eV too high (18%). Some of the measured barriers count from H₂ dissolved in the oxide, which could move that first error by 0.1 eV (6%) either way. Those are all in Si, SiGe, SiC or SiO₂, and no other material's, passivant's or step's energy was checked. On SiO₂ on Si(001) (model 3): The disorder of so small a cell leaves a built-in field of about 0.5 V/nm in the film, in HSE06, which shifts its levels with depth."}, {"for": ["25%: a dangling bond on Si, backed by three O, with Si₀.₇₅Ge₀.₂₅"], "about": "Plane-wave PAW DFT, with waves that fade out about a cutoff of 510 eV and end at 561, the one k-point (¼, ¼, ¼) and 0.01 eV of Gaussian smearing. A learned potential proposed each route, and r²SCAN and HSE06 each relaxed its ends and its elastic band, unless a member's note says otherwise. The other hybrids are single points on HSE06's path, and the other functionals on r²SCAN's. Each member has its own lowest route, so the partner atoms can differ, as well as what the series changes. A route has a start and an end. Each is this route's own local minimum, with the reactants or the products side by side, and their lowest form can lie well under it. A site alone was relaxed once from the clean stack's structure, with no search for lower forms. Against 10 measured activation energies of H₂'s reaction with dangling bonds and of the H's loss, with zero-point terms, HSE06 was 0.35 eV off on average (16% of their size). That missed our marks, but beat predicting no change between like cases. The others' mean misses were: HISS 0.36 eV (17%), r²SCAN 0.39 eV (18%). At the Si and Ge of a channel, its barriers counted from H₂ in the gas were on average 0.33 eV too low (21%), and its energies to free an H atom 0.48 eV too high (18%). Some of the measured barriers count from H₂ dissolved in the oxide, which could move that first error by 0.1 eV (6%) either way. Those are all in Si, SiGe, SiC or SiO₂, and no other material's, passivant's or step's energy was checked. On SiO₂ on strained Si₀.₇₅Ge₀.₂₅(001): The disorder of so small a cell leaves a built-in field of about 0.5 V/nm in the film, in HSE06, which shifts its levels with depth. The alloy's order has two planes of pure Si and two of half Ge in turn, which a trend with depth will follow. The three planes beside interface 2 have no Ge."}, {"for": ["50%: a dangling bond on Si, backed by three O, with Si₀.₅Ge₀.₅"], "about": "Plane-wave PAW DFT, with waves that fade out about a cutoff of 510 eV and end at 561, the one k-point (¼, ¼, ¼) and 0.01 eV of Gaussian smearing. A learned potential proposed each route, and r²SCAN and HSE06 each relaxed its ends and its elastic band, unless a member's note says otherwise. The other hybrids are single points on HSE06's path, and the other functionals on r²SCAN's. Each member has its own lowest route, so the partner atoms can differ, as well as what the series changes. A route has a start and an end. Each is this route's own local minimum, with the reactants or the products side by side, and their lowest form can lie well under it. A site alone was relaxed once from the clean stack's structure, with no search for lower forms. Against 10 measured activation energies of H₂'s reaction with dangling bonds and of the H's loss, with zero-point terms, HSE06 was 0.35 eV off on average (16% of their size). That missed our marks, but beat predicting no change between like cases. The others' mean misses were: HISS 0.36 eV (17%), r²SCAN 0.39 eV (18%). At the Si and Ge of a channel, its barriers counted from H₂ in the gas were on average 0.33 eV too low (21%), and its energies to free an H atom 0.48 eV too high (18%). Some of the measured barriers count from H₂ dissolved in the oxide, which could move that first error by 0.1 eV (6%) either way. Those are all in Si, SiGe, SiC or SiO₂, and no other material's, passivant's or step's energy was checked. On SiO₂ on strained Si₀.₅Ge₀.₅(001): The disorder of so small a cell leaves a built-in field of about 0.5 V/nm in the film, in HSE06, which shifts its levels with depth."}], "members": [{"member": "0%: a dangling bond on Si, backed by three O, with Si", "note": "In HSE06 and r²SCAN the H that is given off ends bonded to Si1, and not as a free atom.", "HSE06": 0.36, "HISS": 0.39, "LC-ωPBE": 0.5, "r²SCAN": 0.13, "r²SCAN+rVV10": -0.11, "RPBE": 0.6}, {"member": "25%: a dangling bond on Si, backed by three O, with Si₀.₇₅Ge₀.₂₅", "note": "In HSE06 and r²SCAN the H that is given off ends bonded to Si1, and not as a free atom. In HSE06 and r²SCAN the program warned that an end may lie above its minimum, which would make the barrier from it too low. In r²SCAN the path passes a well of at least 0.31 eV, so it is more than one step, and only one of its tops was climbed. In r²SCAN the path dips at least 0.31 eV under its start on that side of the top, so the barrier from that dip is higher.", "HSE06": 0.36, "HISS": 0.39, "LC-ωPBE": 0.5, "r²SCAN": 0.13, "r²SCAN+rVV10": -0.11, "RPBE": 0.6}, {"member": "50%: a dangling bond on Si, backed by three O, with Si₀.₅Ge₀.₅", "note": "In HSE06 and r²SCAN the program warned that an end may lie above its minimum, which would make the barrier from it too low.", "HSE06": 0.51, "HISS": 0.6, "LC-ωPBE": 0.8, "r²SCAN": 0.27, "r²SCAN+rVV10": 0.03, "RPBE": 0.68}], "agreement": {"margin": 0.05, "all methods": {"on_each_member's_sign": {"agree": 0, "disagree": 2, "too_close_to_tell": 1}, "on_each_pair's_order": {"agree": 2, "disagree": 0, "too_close_to_tell": 1}}, "HISS against HSE06": {"on_each_member's_sign": {"agree": 3, "disagree": 0}, "on_each_pair's_order": {"agree": 2, "disagree": 0, "too_close_to_tell": 1}, "mean_difference": 0.05, "mean_absolute_difference_as_percent_of_the_mean_size": 12.2, "mean_absolute_difference_in_changes_between_members_as_percent_of_their_mean_size": 40.0}, "LC-ωPBE against HSE06": {"on_each_member's_sign": {"agree": 3, "disagree": 0}, "on_each_pair's_order": {"agree": 2, "disagree": 0, "too_close_to_tell": 1}, "mean_difference": 0.19, "mean_absolute_difference_as_percent_of_the_mean_size": 46.3, "mean_absolute_difference_in_changes_between_members_as_percent_of_their_mean_size": 100.0}, "r²SCAN against HSE06": {"on_each_member's_sign": {"agree": 3, "disagree": 0}, "on_each_pair's_order": {"agree": 2, "disagree": 0, "too_close_to_tell": 1}, "mean_difference": -0.233, "mean_absolute_difference_as_percent_of_the_mean_size": 56.9, "mean_absolute_difference_in_changes_between_members_as_percent_of_their_mean_size": 6.7}, "r²SCAN+rVV10 against HSE06": {"on_each_member's_sign": {"agree": 0, "disagree": 2, "too_close_to_tell": 1}, "on_each_pair's_order": {"agree": 2, "disagree": 0, "too_close_to_tell": 1}, "mean_difference": -0.473, "mean_absolute_difference_as_percent_of_the_mean_size": 115.4, "mean_absolute_difference_in_changes_between_members_as_percent_of_their_mean_size": 6.7}, "RPBE against HSE06": {"on_each_member's_sign": {"agree": 3, "disagree": 0}, "on_each_pair's_order": {"agree": 2, "disagree": 0, "too_close_to_tell": 1}, "mean_difference": 0.217, "mean_absolute_difference_as_percent_of_the_mean_size": 52.8, "mean_absolute_difference_in_changes_between_members_as_percent_of_their_mean_size": 46.7}}}, {"quantity": "the reaction energy between the separated reactants and products, in eV", "methods_and_checks": [{"for": ["0%: a dangling bond on Si, backed by three O, with Si"], "about": "Plane-wave PAW DFT, with waves that fade out about a cutoff of 510 eV and end at 561, the one k-point (¼, ¼, ¼) and 0.01 eV of Gaussian smearing. A learned potential proposed each route, and r²SCAN and HSE06 each relaxed its ends and its elastic band, unless a member's note says otherwise. The other hybrids are single points on HSE06's path, and the other functionals on r²SCAN's. Each member has its own lowest route, so the partner atoms can differ, as well as what the series changes. A route has a start and an end. Each is this route's own local minimum, with the reactants or the products side by side, and their lowest form can lie well under it. A site alone was relaxed once from the clean stack's structure, with no search for lower forms. Against 10 measured activation energies of H₂'s reaction with dangling bonds and of the H's loss, with zero-point terms, HSE06 was 0.35 eV off on average (16% of their size). That missed our marks, but beat predicting no change between like cases. The others' mean misses were: HISS 0.36 eV (17%), r²SCAN 0.39 eV (18%). At the Si and Ge of a channel, its barriers counted from H₂ in the gas were on average 0.33 eV too low (21%), and its energies to free an H atom 0.48 eV too high (18%). Some of the measured barriers count from H₂ dissolved in the oxide, which could move that first error by 0.1 eV (6%) either way. Those are all in Si, SiGe, SiC or SiO₂, and no other material's, passivant's or step's energy was checked. On SiO₂ on Si(001) (model 3): The disorder of so small a cell leaves a built-in field of about 0.5 V/nm in the film, in HSE06, which shifts its levels with depth."}, {"for": ["25%: a dangling bond on Si, backed by three O, with Si₀.₇₅Ge₀.₂₅"], "about": "Plane-wave PAW DFT, with waves that fade out about a cutoff of 510 eV and end at 561, the one k-point (¼, ¼, ¼) and 0.01 eV of Gaussian smearing. A learned potential proposed each route, and r²SCAN and HSE06 each relaxed its ends and its elastic band, unless a member's note says otherwise. The other hybrids are single points on HSE06's path, and the other functionals on r²SCAN's. Each member has its own lowest route, so the partner atoms can differ, as well as what the series changes. A route has a start and an end. Each is this route's own local minimum, with the reactants or the products side by side, and their lowest form can lie well under it. A site alone was relaxed once from the clean stack's structure, with no search for lower forms. Against 10 measured activation energies of H₂'s reaction with dangling bonds and of the H's loss, with zero-point terms, HSE06 was 0.35 eV off on average (16% of their size). That missed our marks, but beat predicting no change between like cases. The others' mean misses were: HISS 0.36 eV (17%), r²SCAN 0.39 eV (18%). At the Si and Ge of a channel, its barriers counted from H₂ in the gas were on average 0.33 eV too low (21%), and its energies to free an H atom 0.48 eV too high (18%). Some of the measured barriers count from H₂ dissolved in the oxide, which could move that first error by 0.1 eV (6%) either way. Those are all in Si, SiGe, SiC or SiO₂, and no other material's, passivant's or step's energy was checked. On SiO₂ on strained Si₀.₇₅Ge₀.₂₅(001): The disorder of so small a cell leaves a built-in field of about 0.5 V/nm in the film, in HSE06, which shifts its levels with depth. The alloy's order has two planes of pure Si and two of half Ge in turn, which a trend with depth will follow. The three planes beside interface 2 have no Ge."}, {"for": ["50%: a dangling bond on Si, backed by three O, with Si₀.₅Ge₀.₅"], "about": "Plane-wave PAW DFT, with waves that fade out about a cutoff of 510 eV and end at 561, the one k-point (¼, ¼, ¼) and 0.01 eV of Gaussian smearing. A learned potential proposed each route, and r²SCAN and HSE06 each relaxed its ends and its elastic band, unless a member's note says otherwise. The other hybrids are single points on HSE06's path, and the other functionals on r²SCAN's. Each member has its own lowest route, so the partner atoms can differ, as well as what the series changes. A route has a start and an end. Each is this route's own local minimum, with the reactants or the products side by side, and their lowest form can lie well under it. A site alone was relaxed once from the clean stack's structure, with no search for lower forms. Against 10 measured activation energies of H₂'s reaction with dangling bonds and of the H's loss, with zero-point terms, HSE06 was 0.35 eV off on average (16% of their size). That missed our marks, but beat predicting no change between like cases. The others' mean misses were: HISS 0.36 eV (17%), r²SCAN 0.39 eV (18%). At the Si and Ge of a channel, its barriers counted from H₂ in the gas were on average 0.33 eV too low (21%), and its energies to free an H atom 0.48 eV too high (18%). Some of the measured barriers count from H₂ dissolved in the oxide, which could move that first error by 0.1 eV (6%) either way. Those are all in Si, SiGe, SiC or SiO₂, and no other material's, passivant's or step's energy was checked. On SiO₂ on strained Si₀.₅Ge₀.₅(001): The disorder of so small a cell leaves a built-in field of about 0.5 V/nm in the film, in HSE06, which shifts its levels with depth."}], "members": [{"member": "0%: a dangling bond on Si, backed by three O, with Si", "note": "In HSE06 and r²SCAN the H that is given off ends bonded to Si1, and not as a free atom.", "HSE06": -0.37, "HISS": -0.46, "LC-ωPBE": -0.38, "r²SCAN": -0.43, "r²SCAN+rVV10": -0.61, "RPBE": -0.04}, {"member": "25%: a dangling bond on Si, backed by three O, with Si₀.₇₅Ge₀.₂₅", "note": "In HSE06 and r²SCAN the H that is given off ends bonded to Si1, and not as a free atom. In HSE06 and r²SCAN the program warned that an end may lie above its minimum, which would make the barrier from it too low. In r²SCAN the path passes a well of at least 0.31 eV, so it is more than one step, and only one of its tops was climbed. In r²SCAN the path dips at least 0.31 eV under its start on that side of the top, so the barrier from that dip is higher.", "HSE06": -0.37, "HISS": -0.46, "LC-ωPBE": -0.38, "r²SCAN": -0.43, "r²SCAN+rVV10": -0.62, "RPBE": -0.04}, {"member": "50%: a dangling bond on Si, backed by three O, with Si₀.₅Ge₀.₅", "note": "In HSE06 and r²SCAN the program warned that an end may lie above its minimum, which would make the barrier from it too low.", "HSE06": -0.37, "HISS": -0.46, "LC-ωPBE": -0.37, "r²SCAN": -0.43, "r²SCAN+rVV10": -0.61, "RPBE": -0.04}], "agreement": {"margin": 0.05, "all methods": {"on_each_member's_sign": {"agree": 0, "disagree": 0, "too_close_to_tell": 3}, "on_each_pair's_order": {"agree": 0, "disagree": 0, "too_close_to_tell": 3}}, "HISS against HSE06": {"on_each_member's_sign": {"agree": 3, "disagree": 0}, "on_each_pair's_order": {"agree": 0, "disagree": 0, "too_close_to_tell": 3}, "mean_difference": -0.09, "mean_absolute_difference_as_percent_of_the_mean_size": 24.3, "mean_absolute_difference_in_changes_between_members_as_percent_of_their_mean_size": null}, "LC-ωPBE against HSE06": {"on_each_member's_sign": {"agree": 3, "disagree": 0}, "on_each_pair's_order": {"agree": 0, "disagree": 0, "too_close_to_tell": 3}, "mean_difference": -0.00667, "mean_absolute_difference_as_percent_of_the_mean_size": 1.8, "mean_absolute_difference_in_changes_between_members_as_percent_of_their_mean_size": null}, "r²SCAN against HSE06": {"on_each_member's_sign": {"agree": 3, "disagree": 0}, "on_each_pair's_order": {"agree": 0, "disagree": 0, "too_close_to_tell": 3}, "mean_difference": -0.06, "mean_absolute_difference_as_percent_of_the_mean_size": 16.2, "mean_absolute_difference_in_changes_between_members_as_percent_of_their_mean_size": null}, "r²SCAN+rVV10 against HSE06": {"on_each_member's_sign": {"agree": 3, "disagree": 0}, "on_each_pair's_order": {"agree": 0, "disagree": 0, "too_close_to_tell": 3}, "mean_difference": -0.243, "mean_absolute_difference_as_percent_of_the_mean_size": 65.8, "mean_absolute_difference_in_changes_between_members_as_percent_of_their_mean_size": null}, "RPBE against HSE06": {"on_each_member's_sign": {"agree": 0, "disagree": 0, "too_close_to_tell": 3}, "on_each_pair's_order": {"agree": 0, "disagree": 0, "too_close_to_tell": 3}, "mean_difference": 0.33, "mean_absolute_difference_as_percent_of_the_mean_size": 89.2, "mean_absolute_difference_in_changes_between_members_as_percent_of_their_mean_size": null}}}, {"quantity": "the reverse barrier, in eV", "methods_and_checks": [{"for": ["25%: a dangling bond on Si, backed by three O, with Si₀.₇₅Ge₀.₂₅"], "about": "Plane-wave PAW DFT, with waves that fade out about a cutoff of 510 eV and end at 561, the one k-point (¼, ¼, ¼) and 0.01 eV of Gaussian smearing. A learned potential proposed each route, and r²SCAN and HSE06 each relaxed its ends and its elastic band, unless a member's note says otherwise. The other hybrids are single points on HSE06's path, and the other functionals on r²SCAN's. Each member has its own lowest route, so the partner atoms can differ, as well as what the series changes. A route has a start and an end. Each is this route's own local minimum, with the reactants or the products side by side, and their lowest form can lie well under it. A site alone was relaxed once from the clean stack's structure, with no search for lower forms. Against 10 measured activation energies of H₂'s reaction with dangling bonds and of the H's loss, with zero-point terms, HSE06 was 0.35 eV off on average (16% of their size). That missed our marks, but beat predicting no change between like cases. The others' mean misses were: HISS 0.36 eV (17%), r²SCAN 0.39 eV (18%). At the Si and Ge of a channel, its barriers counted from H₂ in the gas were on average 0.33 eV too low (21%), and its energies to free an H atom 0.48 eV too high (18%). Some of the measured barriers count from H₂ dissolved in the oxide, which could move that first error by 0.1 eV (6%) either way. Those are all in Si, SiGe, SiC or SiO₂, and no other material's, passivant's or step's energy was checked. On SiO₂ on strained Si₀.₇₅Ge₀.₂₅(001): The disorder of so small a cell leaves a built-in field of about 0.5 V/nm in the film, in HSE06, which shifts its levels with depth. The alloy's order has two planes of pure Si and two of half Ge in turn, which a trend with depth will follow. The three planes beside interface 2 have no Ge."}, {"for": ["50%: a dangling bond on Si, backed by three O, with Si₀.₅Ge₀.₅"], "about": "Plane-wave PAW DFT, with waves that fade out about a cutoff of 510 eV and end at 561, the one k-point (¼, ¼, ¼) and 0.01 eV of Gaussian smearing. A learned potential proposed each route, and r²SCAN and HSE06 each relaxed its ends and its elastic band, unless a member's note says otherwise. The other hybrids are single points on HSE06's path, and the other functionals on r²SCAN's. Each member has its own lowest route, so the partner atoms can differ, as well as what the series changes. A route has a start and an end. Each is this route's own local minimum, with the reactants or the products side by side, and their lowest form can lie well under it. A site alone was relaxed once from the clean stack's structure, with no search for lower forms. Against 10 measured activation energies of H₂'s reaction with dangling bonds and of the H's loss, with zero-point terms, HSE06 was 0.35 eV off on average (16% of their size). That missed our marks, but beat predicting no change between like cases. The others' mean misses were: HISS 0.36 eV (17%), r²SCAN 0.39 eV (18%). At the Si and Ge of a channel, its barriers counted from H₂ in the gas were on average 0.33 eV too low (21%), and its energies to free an H atom 0.48 eV too high (18%). Some of the measured barriers count from H₂ dissolved in the oxide, which could move that first error by 0.1 eV (6%) either way. Those are all in Si, SiGe, SiC or SiO₂, and no other material's, passivant's or step's energy was checked. On SiO₂ on strained Si₀.₅Ge₀.₅(001): The disorder of so small a cell leaves a built-in field of about 0.5 V/nm in the film, in HSE06, which shifts its levels with depth."}], "members": [{"member": "25%: a dangling bond on Si, backed by three O, with Si₀.₇₅Ge₀.₂₅", "note": "In HSE06 and r²SCAN the H that is given off ends bonded to Si1, and not as a free atom. In HSE06 and r²SCAN the program warned that an end may lie above its minimum, which would make the barrier from it too low. In r²SCAN the path passes a well of at least 0.31 eV, so it is more than one step, and only one of its tops was climbed. In r²SCAN the path dips at least 0.31 eV under its start on that side of the top, so the barrier from that dip is higher.", "HSE06": 1.7, "HISS": 1.83, "LC-ωPBE": 1.8, "r²SCAN": 1.75, "r²SCAN+rVV10": 1.76, "RPBE": 1.55}, {"member": "50%: a dangling bond on Si, backed by three O, with Si₀.₅Ge₀.₅", "note": "In HSE06 and r²SCAN the program warned that an end may lie above its minimum, which would make the barrier from it too low.", "HSE06": 0.78, "HISS": 0.99, "LC-ωPBE": 1.09, "r²SCAN": 0.73, "r²SCAN+rVV10": 0.74, "RPBE": 0.49}], "agreement": {"margin": 0.05, "all methods": {"on_each_member's_sign": {"agree": 2, "disagree": 0}, "on_each_pair's_order": {"agree": 1, "disagree": 0}}, "HISS against HSE06": {"on_each_member's_sign": {"agree": 2, "disagree": 0}, "on_each_pair's_order": {"agree": 1, "disagree": 0}, "mean_difference": 0.17, "mean_absolute_difference_as_percent_of_the_mean_size": 13.7, "mean_absolute_difference_in_changes_between_members_as_percent_of_their_mean_size": 8.7}, "LC-ωPBE against HSE06": {"on_each_member's_sign": {"agree": 2, "disagree": 0}, "on_each_pair's_order": {"agree": 1, "disagree": 0}, "mean_difference": 0.205, "mean_absolute_difference_as_percent_of_the_mean_size": 16.5, "mean_absolute_difference_in_changes_between_members_as_percent_of_their_mean_size": 22.8}, "r²SCAN against HSE06": {"on_each_member's_sign": {"agree": 2, "disagree": 0}, "on_each_pair's_order": {"agree": 1, "disagree": 0}, "mean_difference": 0.0, "mean_absolute_difference_as_percent_of_the_mean_size": 4.0, "mean_absolute_difference_in_changes_between_members_as_percent_of_their_mean_size": 10.9}, "r²SCAN+rVV10 against HSE06": {"on_each_member's_sign": {"agree": 2, "disagree": 0}, "on_each_pair's_order": {"agree": 1, "disagree": 0}, "mean_difference": 0.01, "mean_absolute_difference_as_percent_of_the_mean_size": 4.0, "mean_absolute_difference_in_changes_between_members_as_percent_of_their_mean_size": 10.9}, "RPBE against HSE06": {"on_each_member's_sign": {"agree": 2, "disagree": 0}, "on_each_pair's_order": {"agree": 1, "disagree": 0}, "mean_difference": -0.22, "mean_absolute_difference_as_percent_of_the_mean_size": 17.7, "mean_absolute_difference_in_changes_between_members_as_percent_of_their_mean_size": 15.2}}}, {"quantity": "the reaction energy, in eV", "methods_and_checks": [{"for": ["25%: a dangling bond on Si, backed by three O, with Si₀.₇₅Ge₀.₂₅"], "about": "Plane-wave PAW DFT, with waves that fade out about a cutoff of 510 eV and end at 561, the one k-point (¼, ¼, ¼) and 0.01 eV of Gaussian smearing. A learned potential proposed each route, and r²SCAN and HSE06 each relaxed its ends and its elastic band, unless a member's note says otherwise. The other hybrids are single points on HSE06's path, and the other functionals on r²SCAN's. Each member has its own lowest route, so the partner atoms can differ, as well as what the series changes. A route has a start and an end. Each is this route's own local minimum, with the reactants or the products side by side, and their lowest form can lie well under it. A site alone was relaxed once from the clean stack's structure, with no search for lower forms. Against 10 measured activation energies of H₂'s reaction with dangling bonds and of the H's loss, with zero-point terms, HSE06 was 0.35 eV off on average (16% of their size). That missed our marks, but beat predicting no change between like cases. The others' mean misses were: HISS 0.36 eV (17%), r²SCAN 0.39 eV (18%). At the Si and Ge of a channel, its barriers counted from H₂ in the gas were on average 0.33 eV too low (21%), and its energies to free an H atom 0.48 eV too high (18%). Some of the measured barriers count from H₂ dissolved in the oxide, which could move that first error by 0.1 eV (6%) either way. Those are all in Si, SiGe, SiC or SiO₂, and no other material's, passivant's or step's energy was checked. On SiO₂ on strained Si₀.₇₅Ge₀.₂₅(001): The disorder of so small a cell leaves a built-in field of about 0.5 V/nm in the film, in HSE06, which shifts its levels with depth. The alloy's order has two planes of pure Si and two of half Ge in turn, which a trend with depth will follow. The three planes beside interface 2 have no Ge."}, {"for": ["50%: a dangling bond on Si, backed by three O, with Si₀.₅Ge₀.₅"], "about": "Plane-wave PAW DFT, with waves that fade out about a cutoff of 510 eV and end at 561, the one k-point (¼, ¼, ¼) and 0.01 eV of Gaussian smearing. A learned potential proposed each route, and r²SCAN and HSE06 each relaxed its ends and its elastic band, unless a member's note says otherwise. The other hybrids are single points on HSE06's path, and the other functionals on r²SCAN's. Each member has its own lowest route, so the partner atoms can differ, as well as what the series changes. A route has a start and an end. Each is this route's own local minimum, with the reactants or the products side by side, and their lowest form can lie well under it. A site alone was relaxed once from the clean stack's structure, with no search for lower forms. Against 10 measured activation energies of H₂'s reaction with dangling bonds and of the H's loss, with zero-point terms, HSE06 was 0.35 eV off on average (16% of their size). That missed our marks, but beat predicting no change between like cases. The others' mean misses were: HISS 0.36 eV (17%), r²SCAN 0.39 eV (18%). At the Si and Ge of a channel, its barriers counted from H₂ in the gas were on average 0.33 eV too low (21%), and its energies to free an H atom 0.48 eV too high (18%). Some of the measured barriers count from H₂ dissolved in the oxide, which could move that first error by 0.1 eV (6%) either way. Those are all in Si, SiGe, SiC or SiO₂, and no other material's, passivant's or step's energy was checked. On SiO₂ on strained Si₀.₅Ge₀.₅(001): The disorder of so small a cell leaves a built-in field of about 0.5 V/nm in the film, in HSE06, which shifts its levels with depth."}], "members": [{"member": "25%: a dangling bond on Si, backed by three O, with Si₀.₇₅Ge₀.₂₅", "note": "In HSE06 and r²SCAN the H that is given off ends bonded to Si1, and not as a free atom. In HSE06 and r²SCAN the program warned that an end may lie above its minimum, which would make the barrier from it too low. In r²SCAN the path passes a well of at least 0.31 eV, so it is more than one step, and only one of its tops was climbed. In r²SCAN the path dips at least 0.31 eV under its start on that side of the top, so the barrier from that dip is higher.", "HSE06": -1.29, "HISS": -1.39, "LC-ωPBE": -1.39, "r²SCAN": -1.35, "r²SCAN+rVV10": -1.37, "RPBE": -1.11}, {"member": "50%: a dangling bond on Si, backed by three O, with Si₀.₅Ge₀.₅", "note": "In HSE06 and r²SCAN the program warned that an end may lie above its minimum, which would make the barrier from it too low.", "HSE06": -0.38, "HISS": -0.47, "LC-ωPBE": -0.43, "r²SCAN": -0.37, "r²SCAN+rVV10": -0.37, "RPBE": -0.21}], "agreement": {"margin": 0.05, "all methods": {"on_each_member's_sign": {"agree": 2, "disagree": 0}, "on_each_pair's_order": {"agree": 1, "disagree": 0}}, "HISS against HSE06": {"on_each_member's_sign": {"agree": 2, "disagree": 0}, "on_each_pair's_order": {"agree": 1, "disagree": 0}, "mean_difference": -0.095, "mean_absolute_difference_as_percent_of_the_mean_size": 11.4, "mean_absolute_difference_in_changes_between_members_as_percent_of_their_mean_size": 1.1}, "LC-ωPBE against HSE06": {"on_each_member's_sign": {"agree": 2, "disagree": 0}, "on_each_pair's_order": {"agree": 1, "disagree": 0}, "mean_difference": -0.075, "mean_absolute_difference_as_percent_of_the_mean_size": 9.0, "mean_absolute_difference_in_changes_between_members_as_percent_of_their_mean_size": 5.5}, "r²SCAN against HSE06": {"on_each_member's_sign": {"agree": 2, "disagree": 0}, "on_each_pair's_order": {"agree": 1, "disagree": 0}, "mean_difference": -0.025, "mean_absolute_difference_as_percent_of_the_mean_size": 4.2, "mean_absolute_difference_in_changes_between_members_as_percent_of_their_mean_size": 7.7}, "r²SCAN+rVV10 against HSE06": {"on_each_member's_sign": {"agree": 2, "disagree": 0}, "on_each_pair's_order": {"agree": 1, "disagree": 0}, "mean_difference": -0.035, "mean_absolute_difference_as_percent_of_the_mean_size": 5.4, "mean_absolute_difference_in_changes_between_members_as_percent_of_their_mean_size": 9.9}, "RPBE against HSE06": {"on_each_member's_sign": {"agree": 2, "disagree": 0}, "on_each_pair's_order": {"agree": 1, "disagree": 0}, "mean_difference": 0.175, "mean_absolute_difference_as_percent_of_the_mean_size": 21.0, "mean_absolute_difference_in_changes_between_members_as_percent_of_their_mean_size": 1.1}}}]}